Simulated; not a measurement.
{"title": "Electromigration: the electrons' wind on Au as it jumps into a vacancy of AuAl", "method": "Plane-wave PAW DFT, at 570 eV with a Fermi–Dirac smearing of 0.1 eV and no spin–orbit coupling, in a cell of 128 sites at the cold lattice. r²SCAN relaxed this named jump's ends, from shaken starts, and its path, by a nudged elastic band of five images that also tried three routes to the side, and searched its start and top for lower electronic states. Other routes through the crystal weren't searched here. On a spline through that band, and with no further relaxation, 13 images gave self-consistent Hamiltonians on 4×4×4 k-points, which the program projected on s, p and d orbitals on 2×2×2. The highest energy is that of a parabola through the top three. The wind is from our own script, and not from that program. It sets each Hamiltonian into the infinite crystal, solves for the scattered waves at the Fermi level (broadened by 0.06 eV) to all orders, fills them as a current would with one relaxation time for all, and sums their work on the atom and its yielding neighbours. Between images it interpolates the Hamiltonians by a cubic, and takes more points of that wherever the force peaks. PBEsol, RPBE and LAK take the same path, scaled to each one's own volume of the crystal, and start from the same spin state. This is a jump in the bulk, whereas atoms in a thin line mostly move along its boundaries and faces. LAK's energies aren't given.", "our tests": "From cells of 64 sites to ones of 108 or 125, r²SCAN's K changed by 1 to 11% for the own atoms of Al, Cu and Mo, by 9 µΩ·cm (over half of a value near zero) for Rh's, and by 40% for Ni in NiAl. From about 100 sites to twice as many, it changed by 7% for that jump and by 4% for one of Al in CuAl2. Twice as many images changed it by 2% or less for Mn in Cu and Nb in Al3Nb, by 3 and 12 µΩ·cm (17% and nearly all, of values near zero) for Ir in IrAl and Rh in RhSi, and by 6 to 48% for Co in Cu, Rh, Ir, W and Co2Si, whose electronic state seems to switch on the way. A band of 11 images changed it by at most 5% in five crooked jumps, and twice the broadening raised Mo's by 11%. On unrelaxed jumps in PBEsol, a rough second route through the program's own linear response gave the force at the top within about 15% in Cu and Al and 35% in Mo. The single relaxation time is untested, and matters most where electrons and holes nearly cancel.", "lab check": "This method missed its lab check. Against 14 firmly measured effective charges times resistivities, nearly all in noble or simple metals, the main method had the wrong sign in 1 (sodium, whose cold cell distorted), and erred by a factor of 1.7 on average, with a wrong sign counted as tenfold. Against 14 less certain ones it had the wrong sign in 4, and the factor was 3.3. In transition metals its sign was wrong in 3 of 4. Most measurements include the direct force, and laboratories differ severalfold. We found none for Ru, Mo, Rh, Ir, W or a compound.", "host": {"formula": "AuAl", "structure": "space group P2_1/m", "space group": "P2_1/m (11)", "a, b and c in r²SCAN, Å": [6.327, 3.428, 6.341], "α, β and γ, degrees": [90.0, 92.1, 90.0]}, "jump": {"sites": "from the Au site 2e (number 1) to the Au site 2e (number 2)", "length, Å": 3.1, "in units of a, b and c": [-0.12, 0.0, -0.48], "its path, in r²SCAN": "With its copies this jump leads only among a few sites, so it carries no matter by itself."}, "result": {"about": "K is the current's work over the whole jump, divided by the jump's length, the charge e and the current density. It's negative where the atom is pushed along the electrons' flow, towards the anode, and K over the metal's resistivity is the wind's part of this jump's effective charge Z*. The field's direct force isn't in it. An element's measured Z* combines all the jumps that carry it through the crystal, and a solute's also has the flow of vacancies around it.", "the wind's coefficient K, in µΩ·cm, for a current along the jump": {"r²SCAN": -50, "PBEsol": -57, "RPBE": -58, "LAK": -43}, "K with the Fermi level 0.05 eV lower and higher, in r²SCAN": [-52, -48], "direction": "As calculated, with the current along the jump, the wind pushes it along the electrons' flow in each method, and their range is 29% of their mean.", "the size of its mean force at 10 MA/cm², in r²SCAN, eV/µm": 0.05, "the highest energy over the start, with no current, eV": {"r²SCAN": 1.3, "PBEsol": 1.3, "RPBE": 1.05}, "rates": {"about": "The common logarithm of (kT/h) exp(−E/kT), per second, for this jump once the vacancy is there, with the highest energy as E. The prefactor is assumed, so it may be a power of ten or two off. In our tests, larger cells changed such barriers by up to 7%, or by up to about 2.5 powers of ten at 105 °C.", "105 °C": {"r²SCAN": -4.4, "PBEsol": -4.4, "RPBE": -1.1}, "400 °C": {"r²SCAN": 3.4, "PBEsol": 3.4, "RPBE": 5.3}}, "the highest energy over the end, for the jump back, eV": {"r²SCAN": 1.19, "PBEsol": 1.21, "RPBE": 0.96}}, "along the path, in r²SCAN": {"the atom's progress along the jump at each image, Å": [0.0, 0.17, 0.36, 0.59, 0.86, 1.15, 1.46, 1.79, 2.11, 2.42, 2.68, 2.88, 3.03], "energy at each image, eV": [0.0, 0.07, 0.27, 0.57, 0.9, 1.17, 1.3, 1.22, 0.95, 0.61, 0.34, 0.17, 0.11], "K in each stretch between images, µΩ·cm": [139, 106, 2, -93, -153, -188, -190, -141, -51, 44, 103, 118], "its nearest atoms in r²SCAN, Å": {"at the start": ["1 Al at 2.57", "2 Al at 2.61", "2 Al at 2.62", "1 Al at 2.63", "2 Au at 2.97"], "at the top": ["3 Al at 2.48", "2 Al at 2.93"]}, "the whole defect's resistivity, µΩ·cm per at.%": {"by our script, with Ziman's formula, along the jump": {"at the start": 5.8, "at the middle image": 13.1}}}, "series": ["The electrons' wind on the host atoms in conductors for wiring"], "structures, in r²SCAN": {"crystal": {"primitive vectors, Å": [[0.0, -3.4282, 0.0], [-6.3267, 0.0, -0.0084], [0.2386, 0.0, -6.3361]], "atoms, Å": ["Al -0.4521 -0.857 -1.137", "Al -5.6361 -2.5711 -5.2074", "Al -2.6559 -0.857 -4.2984", "Al -3.4323 -2.5711 -2.046", "Au -4.3635 -0.857 -0.1241", "Au -1.7247 -2.5711 -6.2203", "Au -5.0217 -0.857 -3.1554", "Au -1.0665 -2.5711 -3.189"], "supercell, in primitive vectors": [[4, 0, 0], [0, -1, -2], [-2, 2, 0]]}, "the jump's two sites, Å": [[-4.3635, -0.857, -0.1241], [-5.0217, -0.857, -3.1554]], "the atom and its nearest at the start, from its first site": ["Au -0.033 0 0.012", "Al -2.354 0 -1.087", "Al -1.535 -1.732 1.253", "Al -1.533 1.737 1.252", "Al 0.815 1.459 -1.988", "Al 0.82 -1.463 -1.985", "Al 1.508 0.001 2.148", "Au 2.389 1.703 0.171", "Au 2.391 -1.703 0.176", "Au -0.884 0 3.26", "Au -0.006 -3.4 -0.027", "Au -0.005 3.402 -0.028", "Al 3.935 -0.003 -1.034", "Au -3.935 -1.689 0.227", "Au -3.935 1.692 0.228", "Al -2.43 3.389 -1.04", "Al 1.459 3.408 2.133", "Al -2.431 -3.392 -1.038", "Al 1.46 -3.409 2.135"], "the atom and its nearest at the top, from its first site": ["Au -0.654 0.003 -1.404", "Al -3.109 0.001 -1.089", "Al 1.022 -1.757 -1.875", "Al 1.024 1.761 -1.878", "Al -1.496 1.475 0.987", "Al -1.499 -1.473 0.984", "Au -2.998 1.697 -3.122", "Au -3 -1.703 -3.116", "Al 1.702 -0.001 -4.103", "Au -0.008 3.349 0.056", "Au -0.011 -3.349 0.056", "Au -0.648 3.368 -3.044", "Au -0.648 -3.366 -3.041", "Al -2.387 3.426 -1.056", "Al -2.389 -3.433 -1.052", "Au 2.398 1.714 0.3", "Au 2.402 -1.718 0.3", "Al 1.476 -0.003 2.069", "Al -1.256 1.765 -5.077", "Al -1.259 -1.767 -5.073"]}, "run_times": ["r²SCAN relaxation of the perfect crystal (8 atoms): 69 s on 8 vCPUs (AMD EPYC).", "r²SCAN relaxations and nudged elastic band in the DFT code, in which at least one calculation stopped for want of memory (127 atoms): 6,022 s on 16 vCPUs (Intel Xeon 6975P-C).", "r²SCAN relaxations and nudged elastic band in the DFT code (127 atoms): 182 s on one H100.", "r²SCAN single points along a jump, with their models in local orbitals, in the DFT code (127 atoms): 5,513 s on 32 vCPUs (AMD EPYC).", "PBEsol stresses of the perfect crystal, for its volume, in the DFT code (8 atoms): 136 s on 8 vCPUs (AMD EPYC).", "PBEsol single points along a jump, with their models in local orbitals, in the DFT code (127 atoms): 7,784 s on 32 vCPUs (AMD EPYC 9755).", "RPBE stresses of the perfect crystal, for its volume, in the DFT code (8 atoms): 139 s on 8 vCPUs (AMD EPYC).", "RPBE single points along a jump, with their models in local orbitals, in the DFT code (127 atoms): 8,120 s on 32 vCPUs (Intel Xeon).", "LAK stresses of the perfect crystal, for its volume, in the DFT code (8 atoms): 95 s on 8 vCPUs (Intel Xeon).", "LAK single points along a jump, with their models in local orbitals, in the DFT code (127 atoms): 4,823 s on 32 vCPUs (AMD EPYC).", "r²SCAN residual resistivity in the DFT code (127 atoms): 711 s on 16 vCPUs (AMD EPYC 9755)."]}